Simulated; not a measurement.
{"formula": "KCdZnF6", "space_group": "P312", "property": "magnetic ground state among collinear orders", "method": {"name": "r²SCAN", "program": "dft", "known_error": "On oxides and halides that come out as metals without a U in our tests, it told rightly whether a magnet has a net moment or is an antiferromagnet in 25 of 44, and gave moments to 32 of 38 that have no magnetic order. Its competing phases and elements may have used any of our builds. Put on one zero, their energies agreed within 0.13 meV per atom in nine of ten, but about one magnetic run in fifty ended in another state."}, "notes": ["The moments are spins alone, and a site's is that within a sphere whose radius is about 0.4 of its atom's shortest bond.", "Without a U, r²SCAN can turn an insulating oxide or halide with moments into a metal.", "r²SCAN can give a metal moments that are too large, or that the real one lacks, and can choose the wrong order."], "caution": "Some of these results are doubtful; see the notes after them.", "values": {"magnetic_order": "ferromagnetic", "kind_of_order_is_decided_in_this_method": false, "net_moment_μB_per_formula_unit": 1.0, "magnetisation_T": 0.078, "site_moments_μB": {"Cd": 0.06, "Zn": 0.24, "F": 0.12}, "spin_polarisation_at_fermi_level_percent": -100, "whole_band_gap_of_the_insulating_spin_eV": 5.84, "list_of_orders": [{"order": "parallel spins", "energy_meV_per_magnetic_atom": 0}, {"order": "spins opposed in all of the Zn–Zn pairs at 5.52 Å and none at 5.59 Å", "energy_meV_per_magnetic_atom": 0.8}, {"order": "spins opposed in none of the Zn–Zn pairs at 5.52 Å and 1/3 at 5.59 Å", "energy_meV_per_magnetic_atom": 16.9}, {"order": "spins opposed in all of the Zn–Zn pairs at 5.52 Å and 2/3 at 5.59 Å", "energy_meV_per_magnetic_atom": 31}]}, "structure": {"cell": {"a": 5.587, "c": 5.516}, "sites": [["K", "1a", 0, 0, 0], ["Cd", "1d", "1/3", "2/3", 0.5], ["Zn", "1f", "2/3", "1/3", 0.5], ["F", "6l", 0.392, 0.0328, 0.7004]], "relaxed_in": "r²SCAN", "starting_structure": "a calculated one from the Alexandria database"}, "ground_state": {"method": "r²SCAN", "program": "dft", "energy_above_hull_meV_per_atom": 78}, "notes_on_the_results": {"notes": ["By their coarse meshes of k-points, the list's energies can be several meV off.", "The polarisation is averaged over about 0.1 eV, and is negative since it favours the minority spin.", "The magnetic order is undecided, since the lowest states are too close to rank with confidence. One of them has opposed spins and no net moment, and the values are for another.", "This is the lowest state found from eight collinear starts. The list's distances and energies, per Zn, are from rougher runs with fewer k-points, on the structure relaxed from parallel spins. With the full k-points, and relaxed only where that promised a gain, the best other state lies 0.9 meV per Zn higher. The list leaves out further states, from +31 up.", "The Zn ions lie on a symmetry axis and, by a rough count from the net moment, may have their d level partly filled. Uniform strains that split it led to no clearly lower state, but no run started from a Jahn–Teller distortion that alternates from ion to ion. So r²SCAN could have missed a gap that needs such a distortion, or an order of the orbitals or charges.", "It is a half-metal, with its gap in the majority spin."]}}